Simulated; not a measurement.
{"formula": "SrCa2Au6", "space_group": "Immm", "property": "band gap", "method": {"name": "HSE06, without phonons or spin–orbit coupling", "program": "dft", "known_error": "In our tests HSE06 closed several narrow gaps, of up to 0.3 eV, and an optical one of 0.75 eV. A zero can also be false where the real crystal has a lower symmetry."}, "structure": {"cell": {"a": 3.809, "b": 7.771, "c": 14.403}, "sites": [["Sr", "2a", 0, 0, 0], ["Ca", "4j", 0.5, 0, 0.3599], ["Au", "4h", 0, 0.1784, 0.5], ["Au", "8l", 0, 0.3102, 0.3215]], "relaxed_in": "r²SCAN", "starting_structure": "a calculated one from the Alexandria database"}, "values": {"band_gap_eV": 0.0, "band_gap_with_spin_orbit_eV": null}, "ground_state": {"method": "r²SCAN", "program": "dft", "energy_above_hull_meV_per_atom": 68, "band_gap_eV": 0.0, "band_gap_with_spin_orbit_eV": 0.0, "magnetic_order": "none"}, "notes_on_the_results": {"notes": ["HSE06 with spin–orbit coupling wasn't run, since so plain a metal would have no gap with it either."]}, "run_times": {"this_property": ["HSE06 single point with band energies (9 atoms, 80 k-points, bands at 9 k-points): 32 s on 16 vCPUs (AMD EPYC)."]}}